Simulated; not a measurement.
{"formula": "Rb2ZnCl4", "space_group": "Pnma", "property": "phonon spectrum", "method": {"name": "harmonic phonons by finite displacements in r²SCAN+rVV10", "program": "Our DFT code for the forces and phonopy 4.13 for the interpolation, with our own scripts for the force constants and sums", "known_error": "In our tests of r²SCAN, 11 of 136 crystals with a measured structure had an imaginary mode, and in 7 crystals whose lowest mode was at 20i to 73i cm⁻¹, VASP's lay within 9 cm⁻¹ of it."}, "notes": ["The LO–TO splitting is from Born charges and ε∞ found by perturbation theory in our DFT code with r²SCAN.", "The optical frequencies at Γ are without the shift of the longitudinal modes.", "The zone's boundary is listed only where a wave doubles the cell.", "A negative frequency is an imaginary one.", "Wavevectors q are in the reciprocal axes of the conventional cell.", "The remaining notes are on the crystal's structure and ground state.", "The gap of a halide in r²SCAN+rVV10 is typically 25 to 35% too narrow, by our tests."], "caution": "Some of these results are doubtful; see the notes after them.", "values": {"has_imaginary_modes": null, "highest_frequency_cm-1": 328, "optical_frequencies_at_gamma_cm-1": [11, 20, 25, 26, 27, 28, 30, 31, 36, 36, 37, 42, 42, 50, 50, 51, 53, 53, 54, 58, 58, 60, 62, 62, 66, 67, 72, 73, 74, 74, 75, 78, 80, 80, 82, 86, 89, 90, 91, 94, 95, 102, 102, 104, 107, 108, 110, 114, 119, 123, 124, 124, 125, 125, 126, 128, 129, 130, 134, 137, 139, 148, 149, 151, 154, 282, 288, 289, 293, 297, 297, 297, 297, 297, 298, 302, 306, 316, 317, 317, 320], "highest_longitudinal_frequency_at_gamma_cm-1": 328, "frequencies_at_zone_boundary_cm-1": {"q = (1/2, 0, 0)": [-5, -5, 25, 25, 27, 27, 35, 35, 35, 35, 38, 38, 44, 44, 45, 45, 52, 52, 54, 54, 56, 56, 59, 59, 62, 62, 63, 63, 69, 69, 74, 74, 74, 74, 77, 77, 81, 81, 81, 81, 89, 89, 94, 94, 97, 97, 104, 104, 109, 109, 116, 116, 122, 122, 125, 125, 128, 128, 128, 128, 132, 132, 136, 136, 154, 154, 162, 162, 284, 284, 293, 293, 297, 297, 297, 297, 300, 300, 306, 306, 318, 318, 324, 324], "q = (0, 0, 1/2)": [14, 14, 19, 19, 20, 20, 27, 27, 29, 29, 36, 36, 42, 42, 47, 47, 49, 49, 50, 50, 52, 52, 57, 57, 57, 57, 63, 63, 68, 68, 73, 73, 76, 76, 80, 80, 80, 80, 87, 87, 94, 94, 98, 98, 100, 100, 107, 107, 110, 110, 116, 116, 124, 124, 125, 125, 128, 128, 128, 128, 135, 135, 142, 142, 147, 147, 154, 154, 285, 285, 295, 295, 297, 297, 297, 297, 297, 297, 309, 309, 317, 317, 319, 319], "q = (0, 1/2, 0)": [18, 18, 26, 26, 31, 31, 38, 38, 41, 41, 43, 43, 46, 46, 47, 47, 51, 51, 55, 55, 58, 58, 59, 59, 64, 64, 66, 66, 71, 71, 72, 72, 76, 76, 85, 85, 88, 88, 90, 90, 94, 94, 96, 96, 97, 97, 99, 99, 118, 118, 121, 121, 122, 122, 125, 125, 127, 127, 131, 131, 138, 138, 138, 138, 143, 143, 145, 145, 284, 284, 286, 286, 296, 296, 296, 296, 308, 308, 310, 310, 313, 313, 323, 323], "q = (0, 1/2, 1/2)": [18, 18, 18, 18, 32, 32, 39, 39, 40, 40, 42, 42, 44, 44, 47, 47, 54, 54, 54, 54, 56, 56, 63, 63, 64, 64, 66, 66, 69, 69, 71, 71, 76, 76, 79, 79, 93, 93, 93, 93, 96, 96, 96, 96, 98, 98, 100, 100, 117, 117, 119, 119, 122, 122, 123, 123, 127, 127, 131, 131, 138, 138, 139, 139, 143, 143, 146, 146, 285, 285, 285, 285, 296, 296, 297, 297, 308, 308, 310, 310, 313, 313, 323, 323], "q = (1/2, 0, 1/2)": [20, 20, 24, 24, 25, 25, 34, 34, 36, 36, 36, 36, 46, 46, 47, 47, 49, 49, 51, 51, 56, 56, 62, 62, 62, 62, 68, 68, 71, 71, 72, 72, 75, 75, 75, 75, 80, 80, 83, 83, 88, 88, 88, 88, 100, 100, 103, 103, 110, 110, 116, 116, 125, 125, 127, 127, 128, 128, 129, 129, 132, 132, 132, 132, 156, 156, 159, 159, 286, 286, 293, 293, 297, 297, 297, 297, 301, 301, 304, 304, 320, 320, 321, 321], "q = (1/2, 1/2, 1/2)": [21, 21, 21, 21, 40, 40, 40, 40, 44, 44, 44, 44, 50, 50, 50, 50, 53, 53, 53, 53, 61, 61, 61, 61, 66, 66, 66, 66, 73, 73, 73, 73, 76, 76, 76, 76, 89, 89, 89, 89, 95, 95, 95, 95, 96, 96, 96, 96, 117, 117, 117, 117, 125, 125, 125, 125, 128, 128, 128, 128, 134, 134, 134, 134, 148, 148, 148, 148, 286, 286, 286, 286, 297, 297, 297, 297, 308, 308, 308, 308, 318, 318, 318, 318], "q = (1/2, 1/2, 0)": [26, 26, 26, 26, 40, 40, 40, 40, 43, 43, 43, 43, 47, 47, 47, 47, 56, 56, 56, 56, 61, 61, 61, 61, 65, 65, 65, 65, 71, 71, 71, 71, 80, 80, 80, 80, 88, 88, 88, 88, 94, 94, 94, 94, 96, 96, 96, 96, 116, 116, 116, 116, 124, 124, 124, 124, 130, 130, 130, 130, 135, 135, 135, 135, 148, 148, 148, 148, 286, 286, 286, 286, 297, 297, 297, 297, 308, 308, 308, 308, 318, 318, 318, 318]}, "dispersion_cm-1": {"(ζ, 0, 0)": {"ζ = 0": [0, 0, 0, 11, 20, 25, 26, 27, 28, 30, 32, 35, 36, 37, 42, 42, 50, 50, 51, 53, 53, 54, 58, 58, 60, 62, 62, 66, 67, 73, 73, 73, 74, 75, 78, 80, 80, 83, 86, 89, 90, 93, 94, 95, 102, 102, 107, 108, 110, 110, 114, 119, 123, 124, 125, 125, 125, 126, 128, 129, 130, 134, 137, 142, 149, 151, 154, 167, 282, 288, 289, 295, 297, 297, 297, 297, 297, 298, 302, 315, 316, 317, 320, 328], "ζ = 1/4*": [-6, 10, 14, 20, 27, 28, 29, 32, 33, 34, 38, 38, 39, 40, 44, 45, 47, 49, 50, 51, 53, 55, 58, 59, 60, 64, 64, 64, 68, 68, 72, 72, 76, 77, 78, 78, 81, 83, 84, 88, 90, 90, 93, 95, 99, 100, 106, 107, 108, 110, 113, 118, 121, 122, 125, 125, 127, 128, 129, 130, 131, 133, 134, 140, 152, 152, 157, 166, 283, 286, 291, 294, 297, 297, 297, 297, 298, 299, 303, 311, 317, 318, 321, 327], "ζ = 1/3": [-8, 9, 18, 22, 28, 28, 33, 33, 34, 37, 39, 40, 42, 43, 44, 47, 47, 49, 51, 52, 53, 54, 59, 60, 62, 62, 64, 64, 67, 70, 70, 72, 75, 76, 78, 79, 80, 81, 82, 87, 89, 90, 94, 95, 97, 98, 105, 105, 108, 110, 114, 118, 121, 123, 125, 125, 127, 128, 129, 131, 131, 132, 133, 139, 153, 153, 159, 165, 283, 286, 292, 294, 297, 297, 297, 297, 299, 299, 304, 309, 318, 319, 321, 326], "ζ = 1/2": [-5, -5, 25, 25, 27, 27, 35, 35, 35, 35, 38, 38, 44, 44, 45, 45, 52, 52, 54, 54, 56, 56, 59, 59, 62, 62, 63, 63, 69, 69, 74, 74, 74, 74, 77, 77, 81, 81, 81, 81, 89, 89, 94, 94, 97, 97, 104, 104, 109, 109, 116, 116, 122, 122, 125, 125, 128, 128, 128, 128, 132, 132, 136, 136, 154, 154, 162, 162, 284, 284, 293, 293, 297, 297, 297, 297, 300, 300, 306, 306, 318, 318, 324, 324]}, "(0, ζ, 0)": {"ζ = 0": [0, 0, 0, 11, 20, 25, 27, 28, 30, 31, 32, 35, 36, 37, 42, 42, 50, 51, 53, 53, 54, 58, 58, 60, 62, 62, 63, 66, 67, 72, 73, 73, 74, 75, 80, 80, 82, 86, 89, 90, 90, 91, 94, 95, 102, 102, 104, 107, 108, 112, 114, 119, 123, 124, 125, 125, 126, 128, 129, 130, 134, 137, 139, 139, 148, 149, 151, 154, 282, 288, 289, 293, 297, 297, 297, 297, 298, 302, 306, 316, 317, 317, 318, 320], "ζ = 1/4*": [11, 17, 21, 26, 27, 27, 32, 32, 37, 37, 39, 41, 43, 43, 44, 48, 49, 52, 52, 54, 57, 57, 58, 59, 60, 61, 61, 70, 71, 72, 72, 74, 75, 78, 80, 82, 84, 87, 87, 88, 92, 92, 93, 96, 99, 100, 100, 101, 114, 115, 116, 121, 122, 122, 124, 126, 128, 130, 131, 131, 134, 137, 138, 140, 145, 146, 148, 151, 283, 287, 287, 289, 296, 297, 297, 298, 303, 305, 307, 312, 316, 317, 320, 322], "ζ = 1/2": [18, 18, 26, 26, 31, 31, 38, 38, 41, 41, 43, 43, 46, 46, 47, 47, 51, 51, 55, 55, 58, 58, 59, 59, 64, 64, 66, 66, 71, 71, 72, 72, 76, 76, 85, 85, 88, 88, 90, 90, 94, 94, 96, 96, 97, 97, 99, 99, 118, 118, 121, 121, 122, 122, 125, 125, 127, 127, 131, 131, 138, 138, 138, 138, 143, 143, 145, 145, 284, 284, 286, 286, 296, 296, 296, 296, 308, 308, 310, 310, 313, 313, 323, 323]}, "(0, 0, ζ)": {"ζ = 0": [0, 0, 0, 11, 20, 25, 26, 27, 30, 30, 31, 35, 36, 37, 42, 49, 50, 50, 51, 53, 53, 54, 58, 58, 60, 62, 62, 66, 67, 72, 73, 73, 74, 75, 78, 80, 82, 83, 86, 90, 91, 91, 94, 96, 102, 104, 107, 108, 110, 110, 114, 119, 124, 124, 125, 125, 126, 128, 129, 129, 134, 137, 139, 144, 148, 149, 151, 154, 282, 289, 293, 296, 297, 297, 297, 297, 297, 298, 306, 311, 317, 317, 319, 320], "ζ = 1/8*": [-4, 5, 9, 13, 20, 25, 26, 27, 29, 31, 31, 35, 36, 38, 42, 49, 50, 51, 51, 52, 53, 54, 57, 59, 59, 62, 63, 66, 66, 68, 73, 74, 75, 76, 79, 80, 80, 83, 88, 89, 91, 91, 95, 96, 102, 103, 107, 108, 110, 110, 114, 119, 124, 125, 125, 125, 126, 128, 129, 129, 134, 137, 140, 143, 148, 148, 151, 154, 283, 288, 293, 296, 297, 297, 297, 297, 297, 298, 307, 311, 317, 317, 319, 320], "ζ = 1/4*": [3, 10, 16, 17, 19, 24, 26, 27, 30, 30, 32, 36, 36, 40, 43, 48, 50, 50, 51, 51, 53, 55, 56, 58, 60, 60, 62, 66, 66, 66, 73, 74, 75, 76, 79, 79, 80, 82, 88, 88, 92, 93, 96, 97, 101, 102, 106, 108, 109, 110, 114, 118, 124, 125, 125, 125, 126, 128, 128, 129, 135, 136, 140, 143, 148, 148, 152, 154, 283, 288, 294, 296, 297, 297, 297, 297, 297, 298, 307, 310, 317, 317, 319, 320], "ζ = 1/2": [14, 14, 19, 19, 20, 20, 27, 27, 29, 29, 36, 36, 42, 42, 47, 47, 49, 49, 50, 50, 52, 52, 57, 57, 57, 57, 63, 63, 68, 68, 73, 73, 76, 76, 80, 80, 80, 80, 87, 87, 94, 94, 98, 98, 100, 100, 107, 107, 110, 110, 116, 116, 124, 124, 125, 125, 128, 128, 128, 128, 135, 135, 142, 142, 147, 147, 154, 154, 285, 285, 295, 295, 297, 297, 297, 297, 297, 297, 309, 309, 317, 317, 319, 319]}}, "density_of_states": {"bin_width_cm-1": 20, "percent_of_modes": [2, 10, 16, 14, 13, 6, 14, 5, 0, 0, 0, 0, 0, 0, 10, 8, 2], "percent_imaginary": "<0.1"}, "mean_frequency_cm-1": null, "zero_point_energy_meV_per_atom": null, "vibrational_entropy_J_per_K_mol_atoms": null, "isochoric_heat_capacity_J_per_K_mol_atoms": null}, "structure": {"cell": {"a": 9.227, "b": 7.094, "c": 12.514}, "sites": [["Rb", "4c", 0.0199, 0.25, 0.1743], ["Rb", "4c", 0.3728, 0.25, 0.9134], ["Zn", "4c", 0.2737, 0.25, 0.5766], ["Cl", "4c", 0.0163, 0.25, 0.9088], ["Cl", "4c", 0.1851, 0.25, 0.4077], ["Cl", "8d", 0.1758, 0.5061, 0.6543]], "relaxed_in": "r²SCAN+rVV10", "starting_structure": "a calculated one from the Materials Project"}, "ground_state": {"method": "r²SCAN+rVV10", "program": "our DFT code", "energy_above_hull_meV_per_atom": 0, "magnetic_order": "none"}, "notes_on_the_results": {"notes": ["The force constants are from frozen waves at 8 distinct wavevectors, on a superlattice that is at least 14 Å across. One more wave was calculated, where the interpolation was imaginary. One further wave was calculated apart, and the interpolation doesn't use it.", "It isn't settled whether any mode is imaginary. The lowest calculated mode is 8i cm⁻¹ at q = (1/3, 0, 0). That mode's stiffness is within the calculation's noise of zero. It has 87% of its kinetic energy on Cl and 11% on Rb. Cl moves furthest.", "The sums over the modes don't count as values, since they need every mode to be real, which is in doubt. With every imaginary mode taken as a real one of the same size, the sums over the zone give a mean frequency of 124 cm⁻¹, a zero-point energy of 23.1 meV per atom, and at 298 K an entropy of 45.1 and a heat capacity of 23.9 J/(K·mol of atoms). The lowest gap in the spectrum runs from 167 to 282 cm⁻¹.", "The dispersion's lines are in the reciprocal axes of the conventional cell, and run from Γ up to the wave that doubles the primitive cell. A point with * is interpolated, which is least sure for the lowest branches, and can make a real mode imaginary. At ζ = 0 the longitudinal modes have their shift for that direction. Here the interpolation may well make the lowest modes too soft.", "The remaining notes are on the crystal's structure and ground state.", "The crystal's relaxation began in space group Pna2_1 with 28 atoms in the primitive cell, and ended within 0.03 Å of the higher symmetry of space group Pnma."]}, "run_times": {"this_property": ["Our DFT code, r²SCAN+rVV10 single point, 2 runs (28 atoms): 30 s (18 k-points) and 41 s (16 k-points) on 4 vCPUs (Intel Xeon).", "Our DFT code, r²SCAN+rVV10 single point, 152 runs: from 7 s (28 atoms, 16 k-points) to 5.1 min (168 atoms, 8 k-points) on 16 vCPUs, summing to 94 min.", "Our DFT code, r²SCAN DFPT permittivity and Born charges with their ground state (28 atoms, 12 k-points, further k-points of its own for the field's response): 61 s on 16 vCPUs (Intel Xeon).", "phonopy, phonon spectrum and thermal properties from given force constants (28 atoms): 5 s on 4 vCPUs (AMD EPYC).", "phonopy, phonon density of states from given force constants (28 atoms): 2 s on 4 vCPUs (AMD EPYC).", "phonopy, phonon dispersion from given force constants (28 atoms): 1 s on 4 vCPUs (AMD EPYC).", "Together these used 25 vCPU-hours."]}}